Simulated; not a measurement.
{"formula": "CuMg30CrO32", "space_group": "P4/mmm", "property": "band gap", "method": {"name": "HSE06, without phonons or spin–orbit coupling", "program": "dft", "known_error": "In our tests on 44 magnetic insulators of 3d metals, HSE06 missed the measured gap, mostly an edge of absorption, by 0.7 eV on average, and was usually too wide."}, "notes": ["Whether the gap is direct is left open, since the calculated cell is nearly 32 copies of a smaller one, whose bands it folds together.", "Excitations within a partly filled d shell can absorb light far below this gap.", "The remaining notes are on the crystal's structure and ground state.", "r²SCAN binds monovalent Cu in oxides too weakly against divalent Cu and the metal, by about 0.1 eV for each Cu atom in our test against measurement. So it makes Cu₂O unstable against CuO and Cu, though the real one is stable.", "r²SCAN+U can choose the wrong magnetic order, or give one to a crystal that really has none."], "caution": "The crystal's structure or ground state is in some doubt; see the notes after the results.", "values": {"band_gap_eV": 3.01, "gap_type": null, "least_direct_gap_eV": null, "sizes_of_the_largest_moments_within_atomic_spheres_μB": {"Cr": 2.45}}, "structure": {"cell": {"a": 8.409, "c": 8.438}, "sites": [["Cu", "1a", 0, 0, 0], ["Mg", "1c", 0.5, 0.5, 0], ["Mg", "1d", 0.5, 0.5, 0.5], ["Mg", "2e", 0, 0.5, 0.5], ["Mg", "2f", 0, 0.5, 0], ["Mg", "4j", 0.2482, 0.2482, 0], ["Mg", "4k", 0.2507, 0.2507, 0.5], ["Mg", "8s", 0.2489, 0, 0.2455], ["Mg", "8t", 0.2497, 0.5, 0.2489], ["Cr", "1b", 0, 0, 0.5], ["O", "2g", 0, 0, 0.2664], ["O", "2h", 0.5, 0.5, 0.2514], ["O", "4i", 0, 0.5, 0.2537], ["O", "4l", 0.2609, 0, 0], ["O", "4m", 0.2437, 0, 0.5], ["O", "4n", 0.2513, 0.5, 0], ["O", "4o", 0.2489, 0.5, 0.5], ["O", "8r", 0.2494, 0.2494, 0.2506]], "relaxed_in": "r²SCAN+U (U = 1 eV on Cr)", "starting_structure": "a calculated one from the Alexandria database"}, "ground_state": {"method": "r²SCAN+U", "program": "dft", "energy_above_hull_meV_per_atom": 23, "band_gap_eV": 1.2, "magnetic_order": "ferromagnetic", "kind_of_order_is_decided_in_this_method": false}, "notes_on_the_results": {"notes": ["The remaining notes are on the crystal's structure and ground state.", "The magnetic order is undecided, since the lowest states are too close to rank with confidence. The spins lie 8.4 Å or more apart and hardly couple, so they would be paramagnetic at all but the lowest temperatures."]}, "run_times": {"this_property": ["HSE06 single point with band energies (64 atoms, 8 k-points, bands at 4 k-points, spin-polarised): 67 s on 32 vCPUs (Intel Xeon)."]}}